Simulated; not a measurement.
{"material": "amorphous Ge₄₉Sb₉S₂₁Te₂₁", "family": "selector and phase-change alloys", "design": {"base": "Ge", "second": "Sb", "second_percent": 9, "third": "S", "third_percent": 21, "fourth": "Te", "fourth_percent": 21}, "nominal_atomic_percent": {"Ge": 49.0, "S": 21.0, "Sb": 9.0, "Te": 21.0}, "method": "One cell of this glass, which learned potentials quenched from the melt and DFT then relaxed. One cell's values scatter about the glass's. The melts were cooled under a load, which was chosen to bring six trial glasses near their measured densities. So fast a quench leaves more disorder than a real glass has, and the composition may really crystallise or unmix. The cells were relaxed in r²SCAN+rVV10 at one k-point, without spin, first by VASP and then more tightly by our DFT code, which moved this cell's atoms by up to 0.07 Å. The density, the neighbours, the spectrum and HSE06's levels are our DFT code's, of the cells as it left them. The moduli, the formation energy and any dielectric constant are VASP's, of the cells as VASP had left them. A cell counts as relaxed if no force is over 0.15 eV/Å. A learned potential proposes how the ions follow a strain or a field, and directions in which it slides are pinned. That can leave one cell's modulus a fifth too high. The moduli are Voigt's averages, an upper bound. Neighbours are counted within 0.4 Å of the sum of their covalent radii but not across four-membered rings, and their means are over the atoms. The mean bond length averages each kind of bond's median. The formation energy is from the elements' crystals and molecules, whose runs had their own cutoff and k-meshes, with no correction. The electrons' responses are plain r²SCAN's. The spectrum is our DFT code's, of independent electrons on a 2×2×2 mesh, with the empty bands raised by HSE06's shift. Tauc's line is fitted where α is 100,000 to 400,000 per cm. The index is at 1550 nm, from that spectrum alone. The index leaves out the defects' absorption, below the Tauc gap or under 0.25 eV in r²SCAN. A nearly gapless cell's index can be a fifth from the others'. In plain r²SCAN this cell's gap is 0.59 eV at Γ, but 0.20 eV on the spectrum's mesh, so a gap at Γ overstates its band gap.", "check_against_measurements": {"summary": "Against measurements on chalcogenide films and glasses, this method's mean error, and its root-mean-square error in a change, were: density 3% low and 4% (32 cases, and 1 with no value); Young's modulus 14% low and 20% (32 cases); index 7% high and 11% (18 cases); dielectric constant κ 4% high and 24% (8 cases, and 2 with no value); Tauc gap 22% low and 29% (27 cases). Over amorphous materials of all sorts, they were 1% high and 2% for 50 bond lengths, and 1% high and 13% for 53 coordination numbers. Between like materials the Tauc gap did no better than predicting no change. There were too few cases to judge dielectric constant κ. No formation energy or thermal conductivity was compared. The check didn't have our DFT code's relaxation, spectra and levels, so the errors with those are untested.", "properties": {"density": {"bar": "met", "least_change_taken_as_resolved": "10%"}, "Young's modulus": {"bar": "missed, with an error in a change of 20%, against a bar of 13% and 44% for predicting no change", "least_change_taken_as_resolved": "22%"}, "refractive index": {"bar": "missed, with an error in a change of 11%, against a bar of 3.5% and 22% for predicting no change", "least_change_taken_as_resolved": "13%"}, "mean bond length": {"bar": "missed, with an error in a change of 2.7% among films, against a bar of 2% and 22% for predicting no change", "least_change_taken_as_resolved": "4%"}, "mean coordination number": {"bar": "missed, with an error in a change of 13% (15% among films), against a bar of 10% and 69% for predicting no change", "least_change_taken_as_resolved": "17%"}}, "failed": {"Tauc gap, between like materials": "an error in a change of 29%, against a bar of 9% and 24% for predicting no change"}}, "atoms_in_the_cell": {"Ge": 50, "S": 21, "Sb": 10, "Te": 21}, "density_g_per_cm3": 4.841, "youngs_modulus_gpa": null, "mean_coordination": 3.078, "mean_bond_length_angstrom": 2.533, "formation_energy_ev_per_atom": -0.004, "refractive_index": null, "tauc_gap_ev": 0.431, "bulk_modulus_gpa": null, "shear_modulus_gpa": null, "hse06_gap_between_levels_at_gamma_ev": 0.753, "failures": ["It gave no response to a field. As VASP had left it, its gap in r²SCAN is under 0.25 eV on the spectrum's finer mesh, which is too narrow for a finite field, and its response is left out."], "structure_from_the_learned_potential": {"cubic_cell_side_angstrom": 14.094, "positions_angstrom": {"Ge": [[13.276, 11.048, 0.245], [9.54, 5.266, 10.615], [1.063, 2.556, 1.875], [6.512, 3.64, 8.59], [8.714, 8.674, 11.802], [13.261, 8.119, 6.551], [12.156, 6.072, 1.235], [12.933, 5.499, 3.501], [8.574, 1.178, 2.183], [5.766, 7.97, 4.557], [0.128, 12.146, 10.812], [8.195, 8.418, 4.84], [0.081, 12.85, 4.16], [6.172, 5.177, 10.621], [2.244, 9.479, 2.888], [10.132, 4.69, 1.134], [10.337, 11.622, 6.159], [1.59, 4.358, 0.244], [6.668, 3.606, 12.722], [9.195, 7.425, 6.988], [11.166, 2.733, 0.165], [0.427, 0.708, 5.605], [8.506, 1.323, 6.415], [13.373, 8.205, 10.559], [12.358, 1.837, 5.928], [3.394, 13.42, 2.882], [10.443, 12.315, 12.512], [4.173, 1.003, 7.977], [2.246, 11.662, 4.089], [12.736, 2.13, 2.025], [6.746, 2.404, 0.875], [12.799, 13.744, 2.252], [5.547, 13.554, 6.533], [7.111, 1.602, 9.856], [6.463, 7.651, 11.334], [5.663, 7.618, 8.439], [8.598, 0.116, 8.567], [1.261, 5.921, 3.584], [1.79, 2.248, 4.231], [11.83, 3.351, 4.007], [11.039, 8.981, 3.241], [5.639, 0.271, 0.298], [11.536, 9.669, 9.408], [3.087, 7.017, 12.653], [6.017, 11.057, 0.06], [6.6, 5.097, 2.798], [2.117, 0.474, 1.132], [11.039, 0.036, 9.265], [2.992, 9.168, 11.326], [7.297, 7.323, 1.482]], "S": [[7.793, 8.466, 8.413], [3.757, 1.098, 4.237], [5.295, 7.512, 13.254], [5.17, 3.479, 2.08], [9.866, 0.954, 0.255], [2.387, 6.006, 1.642], [10.455, 7.399, 11.098], [8.224, 2.305, 11.663], [11.253, 0.166, 11.459], [6.817, 0.646, 5.087], [9.097, 7.232, 3.116], [4.509, 3.198, 7.633], [10.955, 8.986, 7.234], [6.803, 12.976, 13.079], [5.428, 12.896, 2.039], [5.456, 5.754, 4.652], [11.94, 7.04, 4.815], [12.516, 10.911, 12.177], [1.395, 8.025, 4.404], [3.527, 0.525, 13.489], [12.05, 8.303, 1.213]], "Sb": [[1.597, 0.18, 7.972], [0.83, 2.852, 8.838], [10.452, 5.118, 7.887], [8.16, 3.995, 6.509], [9.142, 3.641, 3.329], [12.034, 2.452, 8.497], [1.06, 9.123, 0.452], [3.48, 11.735, 6.468], [3.381, 3.245, 12.455], [13.594, 5.663, 13.088]], "Te": [[8.599, 9.645, 0.134], [3.449, 5.414, 10.488], [1.03, 1.969, 11.493], [7.222, 12.132, 7.928], [12.629, 12.109, 8.535], [2.167, 4.46, 5.533], [4.795, 9.051, 2.4], [0.023, 13.561, 14.026], [11.131, 11.777, 1.631], [9.319, 10.83, 10.351], [4.26, 8.909, 6.468], [8.479, 10.925, 4.23], [4.87, 0.433, 10.421], [13.537, 6.318, 8.711], [10.491, 0.185, 5.001], [2.798, 10.963, 13.234], [5.284, 9.8, 10.173], [12.762, 10.861, 4.996], [1.225, 9.952, 9.487], [11.803, 3.772, 11.844], [8.341, 5.653, 13.628]]}}, "structure_relaxed_by_dft": {"cubic_cell_side_angstrom": 14.117, "positions_angstrom": {"Ge": [[13.247, 10.986, 0.29], [9.866, 5.11, 10.8], [0.998, 2.495, 1.791], [6.651, 3.482, 8.819], [8.845, 8.267, 11.757], [13.259, 8.305, 6.306], [12.194, 6.067, 1.182], [13.036, 5.515, 3.434], [8.411, 1.513, 2.513], [5.653, 8.356, 4.506], [0.015, 12.042, 10.899], [8.049, 8.858, 4.798], [0.024, 12.934, 4.164], [6.168, 4.838, 10.84], [2.206, 9.471, 2.795], [10.133, 4.755, 1.281], [10.235, 11.874, 6.099], [1.557, 4.342, 0.223], [6.885, 3.407, 12.826], [9.119, 7.319, 6.641], [11.048, 2.715, 0.365], [0.497, 0.789, 5.545], [8.589, 1.325, 6.708], [13.511, 8.139, 10.361], [12.479, 1.976, 5.934], [3.359, 13.42, 2.778], [10.382, 11.657, 12.566], [4.197, 1.042, 7.979], [2.132, 11.685, 3.93], [12.712, 2.111, 2.073], [6.569, 2.437, 1.01], [12.812, 13.778, 2.227], [5.502, 13.623, 6.48], [7.178, 1.38, 9.966], [6.58, 7.234, 11.274], [5.751, 8.032, 9.074], [8.62, 13.965, 8.71], [1.347, 5.95, 3.553], [1.873, 2.239, 4.11], [11.847, 3.412, 4.007], [10.951, 8.935, 3.183], [5.618, 0.214, 0.337], [11.64, 9.597, 9.196], [3.138, 7.107, 12.501], [5.912, 10.931, 13.337], [6.484, 5.287, 2.809], [2.051, 0.398, 1.042], [10.969, 14.109, 9.668], [3.133, 9.345, 11.256], [7.178, 7.384, 1.316]], "S": [[7.988, 7.694, 8.618], [3.855, 1.129, 4.01], [5.33, 7.459, 13.166], [4.974, 3.798, 1.856], [9.677, 1.015, 0.609], [2.388, 6.033, 1.559], [10.814, 7.182, 11.468], [8.338, 2.022, 11.769], [10.902, 13.785, 11.88], [6.823, 0.96, 5.356], [8.887, 7.534, 3.077], [4.696, 3.233, 7.685], [10.976, 8.922, 7.109], [6.831, 13.109, 13.028], [5.329, 12.819, 1.975], [5.331, 6.131, 4.612], [11.943, 7.064, 4.662], [12.603, 10.575, 12.237], [1.59, 8.022, 4.434], [3.508, 0.482, 13.482], [11.89, 8.267, 1.145]], "Sb": [[1.558, 0.42, 7.982], [0.958, 3.134, 8.841], [10.961, 5.123, 8.174], [8.472, 4.021, 6.956], [9.117, 3.988, 3.573], [12.219, 2.588, 8.535], [0.956, 9.013, 0.442], [3.348, 11.896, 6.261], [3.357, 3.227, 12.559], [13.616, 5.558, 13.058]], "Te": [[8.399, 9.589, 14.055], [3.537, 5.28, 10.49], [1.123, 1.93, 11.423], [7.112, 12.062, 7.822], [12.511, 12.137, 8.658], [2.313, 4.403, 5.44], [4.787, 9.273, 2.246], [14.057, 13.519, 13.993], [11.096, 11.868, 1.577], [9.336, 10.429, 10.253], [4.413, 9.357, 6.612], [8.446, 11.347, 4.076], [4.809, 0.442, 10.444], [13.948, 6.47, 8.355], [10.51, 0.355, 5.068], [2.578, 10.934, 13.297], [5.362, 10.554, 10.478], [12.673, 11.047, 5.044], [1.268, 10.066, 9.451], [11.897, 3.478, 12.028], [8.455, 5.551, 13.619]]}}, "structure_as_vasp_had_left_it": {"cubic_cell_side_angstrom": 14.128, "positions_angstrom": {"Ge": [[13.244, 10.986, 0.307], [9.871, 5.122, 10.795], [1.001, 2.504, 1.8], [6.675, 3.501, 8.803], [8.85, 8.302, 11.749], [13.268, 8.305, 6.333], [12.206, 6.079, 1.192], [13.037, 5.53, 3.454], [8.423, 1.496, 2.49], [5.653, 8.335, 4.521], [0.018, 12.05, 10.925], [8.047, 8.845, 4.808], [0.019, 12.934, 4.168], [6.181, 4.852, 10.831], [2.206, 9.47, 2.802], [10.142, 4.763, 1.273], [10.248, 11.867, 6.117], [1.573, 4.351, 0.226], [6.896, 3.418, 12.825], [9.105, 7.321, 6.664], [11.072, 2.726, 0.355], [0.499, 0.78, 5.555], [8.593, 1.315, 6.687], [13.501, 8.152, 10.406], [12.489, 1.97, 5.942], [3.36, 13.428, 2.783], [10.388, 11.712, 12.576], [4.212, 1.052, 7.973], [2.132, 11.687, 3.934], [12.72, 2.122, 2.087], [6.578, 2.432, 0.995], [12.8, 13.792, 2.244], [5.504, 13.624, 6.481], [7.195, 1.398, 9.961], [6.582, 7.253, 11.283], [5.726, 8.058, 9.089], [8.619, 13.974, 8.701], [1.343, 5.953, 3.571], [1.875, 2.236, 4.122], [11.84, 3.424, 4.025], [10.944, 8.974, 3.175], [5.612, 0.214, 0.33], [11.653, 9.623, 9.209], [3.137, 7.096, 12.52], [5.916, 10.945, 13.349], [6.495, 5.291, 2.794], [2.044, 0.396, 1.048], [10.98, 14.121, 9.633], [3.13, 9.342, 11.279], [7.177, 7.394, 1.304]], "S": [[7.967, 7.718, 8.628], [3.861, 1.125, 4.023], [5.334, 7.449, 13.187], [4.984, 3.786, 1.862], [9.702, 1.015, 0.582], [2.401, 6.037, 1.58], [10.817, 7.202, 11.448], [8.353, 2.025, 11.775], [10.959, 13.828, 11.852], [6.84, 0.915, 5.322], [8.893, 7.54, 3.077], [4.727, 3.239, 7.653], [10.982, 8.925, 7.131], [6.835, 13.124, 13.031], [5.335, 12.826, 1.974], [5.371, 6.101, 4.637], [11.942, 7.085, 4.681], [12.599, 10.586, 12.259], [1.591, 8.03, 4.453], [3.498, 0.471, 13.487], [11.896, 8.282, 1.144]], "Sb": [[1.574, 0.408, 7.993], [0.971, 3.131, 8.851], [10.995, 5.118, 8.17], [8.501, 4.021, 6.929], [9.094, 3.986, 3.557], [12.237, 2.57, 8.552], [0.946, 9.004, 0.447], [3.342, 11.897, 6.274], [3.373, 3.217, 12.565], [13.641, 5.585, 13.073]], "Te": [[8.417, 9.626, 14.049], [3.541, 5.275, 10.491], [1.118, 1.929, 11.442], [7.106, 12.058, 7.833], [12.553, 12.151, 8.647], [2.305, 4.402, 5.463], [4.795, 9.265, 2.259], [14.052, 13.528, 14.016], [11.081, 11.869, 1.595], [9.348, 10.475, 10.253], [4.406, 9.35, 6.624], [8.444, 11.34, 4.096], [4.818, 0.472, 10.449], [13.941, 6.461, 8.409], [10.528, 0.339, 5.062], [2.566, 10.938, 13.318], [5.343, 10.579, 10.485], [12.68, 11.03, 5.039], [1.264, 10.062, 9.47], [11.919, 3.504, 12.025], [8.472, 5.566, 13.611]]}}, "electronic_dielectric_constant": null, "notes_on_the_results": {"why_null": "Values of refractive_index that aren't known to be sound are left out. Values of youngs_modulus_gpa, bulk_modulus_gpa and shear_modulus_gpa that aren't known to be sound are left out."}, "run_times": ["melt and quench on a learned NEP in LAMMPS, and an anneal on PET-MAD-S 1.6, 6 runs (98 to 102 atoms): 1,014 to 1,264 s each on 4 vCPUs (AMD EPYC).", "r²SCAN+rVV10 relaxation in our DFT code, 6 runs (98 to 102 atoms): 78 to 192 s each on 8 vCPUs (Intel Xeon).", "r²SCAN optical spectrum and HSE06 levels in our DFT code, 6 runs (98 to 102 atoms): 86 to 155 s each on 16 vCPUs (AMD EPYC, Intel Xeon)."]}